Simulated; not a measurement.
{"formula": "FeNi3", "space_group": "P-6m2", "property": "orbital make-up of the electronic states", "method": {"name": "r²SCAN, with Löwdin's projections of the states", "program": "our DFT code", "known_error": "In our tests on 61 crystals, our DFT code and VASP agreed within 0.05 eV on a centre and 1 point on a share nine times in ten, but another choice of orbitals often changes a share by 10 to 60% of itself, and typically moves a centre by 0.1 eV, or by 0.3 for an early metal's d and 0.7 for a metal's p."}, "notes": ["Our DFT code projects the states on free atoms' orbitals, made orthogonal by Löwdin's method, and our own script averages over energy, so counts and shares are approximate.", "A shell's centre is the mean energy of the middle 80% of its filled states, over all its element's atoms, and its marks are the means around their 10% and 90% points. Its count includes its share of the bonds, so a formally empty shell has one too.", "Energies are from the Fermi level, and states are counted down to −12 eV. A shell may have gaps between its marks, so its centre is a mean and needn't be a level. Weight in a distant band can pull a mark far out, and the centre too.", "Densities of states are of both spins, and are converged to about 5%, except beside narrow peaks and in dips. Those at the Fermi level are averaged over about 0.1 eV, so beside a steep edge they take in its tail.", "The rest of the states lies in shells that aren't named, such as most elements' outer s, or in no orbital, as between the atoms. Most metals' empty p shells aren't projected on, so their neighbours' counts and shares take in part of that weight.", "The remaining notes are on the crystal's structure and ground state.", "r²SCAN puts the magnetic metals Cr, Fe and Co too low in energy beside many of their compounds, so one that has been made can seem unstable, most of all where that element is among its competing phases.", "r²SCAN can give a metal moments that are too large, or that the real one lacks, and can choose the wrong order."], "structure": {"cell": {"a": 2.482, "c": 8.137}, "sites": [["Fe", "1a", 0, 0, 0], ["Ni", "1b", 0, 0, 0.5], ["Ni", "2h", "1/3", "2/3", 0.251]], "relaxed_in": "r²SCAN", "starting_structure": "a calculated one from the Alexandria database"}, "values": {"filled_shells": {"Fe 3d": {"electrons_per_atom": 6.7, "centre_eV": -2.89, "lower_mark_eV": -5.1, "upper_mark_eV": -0.8}, "Ni 3d": {"electrons_per_atom": 8.8, "centre_eV": -2.36, "lower_mark_eV": -4.3, "upper_mark_eV": -0.8}}, "states_at_the_fermi_level_per_eV_per_atom": 0.75, "mean_states_per_eV_per_atom_in_ranges_from_the_fermi_level": {"−1.5 to 0 eV": 1.68, "−0.3 to 0 eV": 0.87, "0 to 0.3 eV": 0.94, "0 to 1.5 eV": 0.75}, "shares_at_the_fermi_level_percent": {"Ni 3d": 75, "Fe 3d": 12, "the rest": 14}, "states_at_the_fermi_level_per_eV_per_atom_of_its_element": {"Fe 3d": 0.36, "Ni 3d": 0.75}}, "ground_state": {"method": "r²SCAN", "program": "our DFT code", "energy_above_hull_meV_per_atom": 127, "magnetic_order": "ferromagnetic"}, "notes_on_the_results": {"notes": ["Within 1.5 eV of the Fermi level the density of states, per eV and atom and averaged over about 0.1 eV, is highest (3.42) at −1.20 eV. Within 1.5 eV of the Fermi level it is lowest (0.51) at the upper end of that range.", "The remaining notes are on the crystal's structure and ground state.", "The crystal lies 127 meV per atom above another structure of this formula, a measured one (COD 9013941) in space group Pm-3m."]}, "run_times": {"this_property": ["Our DFT code, r²SCAN single point with density of states (4 atoms, 1,280 k-points, 7,200-point k-mesh for the density of states, spin-polarised): 67 s on 4 vCPUs (AMD EPYC)."]}}